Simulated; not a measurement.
{"formula": "C16H12N6O2", "space_group": "P2_1/c", "property": "refractive index and optical absorption", "method": {"name": "r²SCAN+rVV10 by independent particles, moved to HSE06's gap, without excitons, local fields, phonons or spin–orbit coupling", "program": "dft", "known_error": "In our tests on three crystals of molecules or rare-gas atoms the refractive index was 6 to 9% too high, partly because their relaxed cells are denser than the measured ones."}, "notes": ["Local fields, which are strong in a molecule or a molecular ion, would lower the index most along its bonds, and can halve the birefringence, though they hardly changed a carbonate's.", "The onsets rest on HSE06's gap, which is too narrow in such crystals, and leave out excitons, which lower a real edge and so take back much of that error, or reverse it. In our two tests, that gap lay 0.3 and 0.4 eV above the measured edge of absorption.", "The remaining notes are on the crystal's structure and ground state.", "In a crystal of molecules, the gap in r²SCAN+rVV10 was typically 35 to 45% narrower than by G₀W₀ in our tests."], "values": {"refractive_index_at_long_wavelengths": 1.8, "electronic_permittivity": 3.24, "refractive_index_at_589_nm": 1.85, "refractive_index_at_589_nm_by_polarisation": {"at 32° from c": 1.77, "along b": 1.83, "at 50° from a": 1.93}, "birefringence_at_long_wavelengths": 0.143, "birefringence_at_589_nm": 0.159, "abbe_number": 23, "onset_of_direct_absorption_at_1_per_μm_eV": 4.58, "onset_above_band_gap_eV": 0.29, "onset_of_direct_absorption_at_10_per_μm_eV": 4.65, "direct_absorption_at_589_nm_per_μm": 0, "efficiency_of_an_ideal_solar_cell_0.5_μm_thick_by_direct_absorption_percent": 0.0}, "structure": {"cell": {"a": 4.68, "b": 27.832, "c": 5.457, "beta": 107.59}, "sites": [["C", "4e", -0.0166, 0.1968, 0.1984], ["C", "4e", 0.104, 0.6479, 0.7496], ["C", "4e", 0.1397, 0.1356, 0.961], ["C", "4e", 0.183, 0.1607, 0.1905], ["C", "4e", 0.2538, 0.7064, 0.5212], ["C", "4e", 0.3435, 0.0977, 0.9366], ["C", "4e", 0.3666, 0.509, 0.8915], ["C", "4e", 0.462, 0.5438, 0.7274], ["H", "4e", 0.0105, 0.2172, 0.3731], ["H", "4e", 0.1423, 0.6289, 0.9307], ["H", "4e", 0.2063, 0.5275, 0.9698], ["H", "4e", 0.2469, 0.0207, 0.2745], ["H", "4e", 0.4132, 0.7348, 0.5201], ["H", "4e", 0.3682, 0.1525, 0.3597], ["O", "4e", 0.289, 0.5488, 0.4827], ["N", "4e", 0.2983, 0.6826, 0.7422], ["N", "4e", 0.3084, 0.0724, 0.7125], ["N", "4e", 0.4205, 0.5852, 0.3737]], "relaxed_in": "r²SCAN+rVV10", "starting_structure": "a measured one from the Crystallography Open Database"}, "ground_state": {"method": "r²SCAN+rVV10", "program": "dft", "energy_above_hull_meV_per_atom": 301, "magnetic_order": "none"}, "notes_on_the_results": {"notes": ["Every transition is moved up by 0.90 eV, which makes the least direct gap 4.51 eV, as in HSE06. The band gap in HSE06 is 4.28 eV, and without phonons nothing is absorbed between the two.", "The transition across r²SCAN+rVV10's least direct gap, at Γ, is forbidden or nearly so: its Kane energy 2|p|²/m is under 0.01 eV. The first transition at that point whose mean Kane energy is 1 eV or more lies 0.38 eV higher.", "Some polarisation reaches 1 per μm at 4.57 eV, and at 4.66 eV all of them do, a spread of 0.09 eV. The first polarisation lies perpendicular to the bc plane and the last at 3° from c, 87° apart.", "Up to 12 eV, the mean ε₂, smoothed by 0.1 eV, has 5 peaks, of which the lowest in energy and the most prominent are 5.2 at 5.0 eV, 3.6 at 5.8 eV, 4.9 at 6.4 eV and 1.6 at 8.6 eV.", "The remaining notes are on the crystal's structure and ground state.", "Its volume ends 7% smaller than in the measured structure from which it began. The calculation leaves out thermal and zero-point expansion."]}, "run_times": {"this_property": ["HSE06 single point with band energies (72 atoms, 12 k-points, bands at 7 k-points): 43 s on 32 vCPUs (Intel Xeon).", "r²SCAN+rVV10 single point with independent-particle optics (72 atoms, 30 k-points, 286 bands, k·p interpolation between the k-points): 1.9 min on 16 vCPUs (Intel Xeon).", "r²SCAN+rVV10 single point with independent-particle optics (72 atoms, 30 k-points, 1 k-point for the optics, 107 empty bands): 70 s on 16 vCPUs (Intel Xeon).", "Together these used 72 vCPU-minutes."]}}